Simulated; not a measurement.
{"formula": "SrScZrPt2", "space_group": "I-4m2", "property": "electric field gradients and quadrupole couplings", "method": {"name": "r²SCAN", "program": "dft", "known_error": "These runs use's own PAW data, which differ from the ground state's."}, "notes": ["The gradients are for atoms at rest. Vzz is the tensor's principal value of largest size. A coupling is the size of eQVzz/h, for the isotope's tabulated quadrupole moment Q (Stone, IAEA, INDC(NDS)-0833, 2021).", "Spin–orbit coupling is left out, which can move the gradients at and beside Pt. In our tests it moved some heavy elements' by next to nothing, and Bi's in Bi₂Se₃ by over half.", "We haven't compared a gradient at Pt with measurement, so the known error doesn't cover it."], "caution": "Some of these results are doubtful; see the notes after them.", "structure": {"cell": {"a": 4.609, "c": 11.085}, "sites": [["Sr", "2a", 0, 0, 0], ["Sc", "2c", 0, 0.5, 0.25], ["Zr", "2d", 0, 0.5, 0.75], ["Pt", "4e", 0, 0, 0.3792]], "relaxed_in": "r²SCAN", "starting_structure": "a calculated one from the Alexandria database"}, "values": {"sites": {"Sr": {"Vzz_1e21_V_per_m2": 4.99, "asymmetry": 0.0, "isotope": "87Sr", "quadrupole_coupling_size_MHz": 36.8, "highest_NQR_line_MHz": 6.13}, "Sc": {"Vzz_1e21_V_per_m2": 3.83, "asymmetry": 0.0, "isotope": "45Sc", "quadrupole_coupling_size_MHz": 20.4, "highest_NQR_line_MHz": 4.37}, "Zr": {"Vzz_1e21_V_per_m2": 7.39, "asymmetry": 0.0, "isotope": "91Zr", "quadrupole_coupling_size_MHz": 31.5, "highest_NQR_line_MHz": 9.44}, "Pt": {"Vzz_1e21_V_per_m2": -21.9, "asymmetry": 0.16, "Vzz_axis": "along c (towards a neighbouring Pt)"}}}, "ground_state": {"method": "r²SCAN", "program": "dft", "energy_above_hull_meV_per_atom": 47, "magnetic_order": "none"}, "notes_on_the_results": {"notes": ["By Löwdin's projections in the DFT code, Pt's d orbitals hold 8.93 electrons, and dxy + dx²−y² − (dxz + dyz)/2 − dz² is +0.03, with z along the axis of Vzz. These counts move charge from anions to cations, so they compare only between sites with like neighbours, and to about 0.03 electron. A positive imbalance makes Vzz more positive, but uneven p orbitals, which aren't counted, often outweigh it.", "The gradient at Pt is what is left of large parts that cancel.", "At Sr, Sc and Zr, a coarser mesh of k-points may change the gradient by up to a quarter, or by 0.04 × 10²¹ V/m² where it is small."]}, "run_times": {"this_property": ["r²SCAN single point with electric field gradients (5 atoms, 3,888 k-points): 73 s on 4 vCPUs (Intel Xeon).", "r²SCAN single point with electric field gradients on a coarser k-mesh as a check (5 atoms, 1,600 k-points): 17 s on 4 vCPUs (Intel Xeon).", "r²SCAN single point (5 atoms, 864 k-points): 25 s on 4 vCPUs (AMD EPYC).", "Together these used 7.7 vCPU-minutes."]}}